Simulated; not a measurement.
{"formula": "LiRaP", "space_group": "Pnma", "property": "spin–orbit splittings at the band edges", "method": {"name": "r²SCAN with spin–orbit coupling", "program": "dft", "known_error": "In our tests on 11 semiconductors with no atom heavier than tellurium, r²SCAN's split-off energies were typically 5% under the measured ones (in Carrier and Wei, arXiv:cond-mat/0403409), while its gaps are usually too narrow, and its spin splittings have had only one test against measurement (Sakano et al., arXiv:1205.3005)."}, "notes": ["The bands, and so the gap, were made self-consistent with spin–orbit coupling, with no atom moved.", "The crystal has an inversion, which with time reversal keeps every level twofold, so no band's spins are split.", "Coordinates of k are in the reciprocal axes of the conventional cell.", "The remaining notes are on the crystal's structure and ground state.", "Nearly all the compounds of Ra from which the hull is built are copies of like elements' compounds, so a missing competing phase is likelier than usual.", "The gap in r²SCAN+rVV10 is typically 20 to 30% too narrow, by our tests."], "values": {"r²SCAN_gap_without_the_coupling_eV": 1.22, "r²SCAN_gap_with_the_coupling_eV": 1.22, "valence_top_at": "zone-boundary point k = (0.5, 0, 0.5)", "conduction_bottom_at": "near k = (0, 0.46, 0)", "valence_spin_splitting_meV": 0, "valence_spin_splitting_coefficient_α_eV_Å": 0, "conduction_spin_splitting_meV": 0, "conduction_spin_splitting_coefficient_α_eV_Å": 0}, "structure": {"cell": {"a": 7.799, "b": 4.455, "c": 9.464}, "sites": [["Li", "4c", 0.1099, 0.25, 0.0249], ["Ra", "4c", 0.01, 0.25, 0.6903], ["P", "4c", 0.2887, 0.25, 0.4213]], "relaxed_in": "r²SCAN+rVV10", "starting_structure": "a guess, made by putting other elements into another crystal's structure, with its cell estimated from like compounds, by learned potentials and a fit to DFT's volumes"}, "ground_state": {"method": "r²SCAN+rVV10", "program": "dft", "energy_above_hull_meV_per_atom": 0, "magnetic_order": "none"}, "notes_on_the_results": {"notes": ["Without the coupling, neither edge is a threefold level that lies clear of the other bands, so no split-off energy is given."]}, "run_times": {"this_property": ["r²SCAN single point, 2 runs (12 atoms): 12 s (45 k-points) and 28 s (120 k-points) on 4 vCPUs (Intel Xeon).", "r²SCAN single point with band energies (12 atoms, 45 k-points, bands at 68 k-points): 10 s on 16 vCPUs (Intel Xeon).", "r²SCAN single point with band energies, 3 runs (12 atoms, 45 k-points): from 13 s (bands at 14 k-points) to 23 s (bands at 20 k-points) on 4 vCPUs (Intel Xeon), summing to 49 s.", "r²SCAN+SOC single point with band energies (12 atoms, 45 k-points, with a search for the band edges over many further k-points): 10 min on 16 vCPUs (Intel Xeon).", "Together these used 2.8 vCPU-hours."]}}